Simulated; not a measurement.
{"formula": "CeIrSi2", "space_group": "Cmcm", "property": "Bader charges", "method": {"name": "r²SCAN, with Bader's analysis of the density", "program": "our DFT code", "known_error": "In our tests on over 100 crystals, our DFT code's and VASP's mean charges of an element differed by 0.01 e in the median, and by about 0.3 e at most, in perchlorates, where our DFT code's match a calculation with all the electrons."}, "notes": ["Sites are numbered by element in the order of the structure's list, and are given only where an element's atoms differ by 0.05 e or more.", "A Bader charge is not an oxidation state: in a salt it's usually smaller, and in an alloy it also counts how the atoms share the space.", "Our own script averages the atoms' charges, and gives any maximum of the density on a bond between two like atoms of a non-metal or metalloid to those atoms.", "Electrons between the atoms, as in an electride, count as an atom's unless the density has a maximum there.", "The values leave out spin–orbit coupling.", "The remaining notes are on the crystal's structure and ground state.", "r²SCAN leaves the 4f electron of trivalent Ce at the Fermi level, which can make an insulator a metal. A partly filled 4f shell has several states in r²SCAN, and a calculation can end in one that is up to 0.1 eV per atom above the lowest.", "r²SCAN can give a metal moments that are too large, or that the real one lacks, and can choose the wrong order."], "caution": "The crystal's structure or ground state is in some doubt; see the notes after the results.", "structure": {"cell": {"a": 4.221, "b": 16.814, "c": 4.188}, "sites": [["Ce", "4c", 0, 0.1068, 0.25], ["Ir", "4c", 0, 0.3222, 0.25], ["Si", "4c", 0, 0.4625, 0.25], ["Si", "4c", 0, 0.7503, 0.25]], "relaxed_in": "r²SCAN", "starting_structure": "a calculated one from the Materials Project"}, "values": {"mean_charges_e": {"Ce": 1.56, "Ir": -2.18, "Si": 0.31}, "charges_of_unlike_sites_e": {"Si1": -0.37, "Si2": 0.99}, "mean_basin_volumes_Å3": {"Ce": 19.7, "Ir": 24.1, "Si": 15.3}}, "ground_state": {"method": "r²SCAN", "program": "our DFT code", "energy_above_hull_meV_per_atom": 8, "magnetic_order": "antiferromagnetic"}, "notes_on_the_results": {"notes": ["The remaining notes are on the crystal's structure and ground state.", "A further run with spin–orbit coupling ended with markedly other moments than the ground state's, which may or may not be the coupling's doing."]}, "run_times": {"this_property": ["Our DFT code, r²SCAN single point with Bader charges (8 atoms, 576 k-points, spin-polarised): 2.2 min on 16 vCPUs (AMD EPYC)."]}}